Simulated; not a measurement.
{"formula": "Yb4Ni13C4", "space_group": "Cmmm", "property": "relaxed structure and formation energy", "method": {"name": "r²SCAN", "program": "our DFT code", "known_error": "On magnetic metals in our tests, it missed measured formation enthalpies by 0.08 eV per atom and volumes by 2% on average. Its competing phases and elements may have used any of our builds. Put on one zero, their energies agreed within 0.13 meV per atom in nine of ten, but about one magnetic run in fifty ended in another state."}, "notes": ["A learned potential took the relaxation's first steps, and DFT finished it. No distortion of lower symmetry was looked for, except any that an order of spins or orbitals brings, so the crystal may be unstable against one.", "The values with spin–orbit coupling rest on a further run, with no atom moved and the spins started along c. All the others leave it out. In our tests on six compounds, our DFT code and VASP differed by 0.01 eV per atom on average in the coupling's effect on the formation energy.", "The hull is built from a list of measured and predicted phases of these elements, in the same method. Most of those were relaxed by a learned potential and then loosely by DFT, which in a few left the potential's cell as it was.", "In our tests the cohesive energies of 22 transition metals missed by 0.4 eV per atom on average, and a compound carries its elements' errors in proportion.", "The states at the Fermi level are averaged over about 0.1 eV.", "A label such as Yb1 counts that element's sites, in the structure's order.", "The formation energy is relative to fcc Yb, ferromagnetic fcc Ni and graphite.", "Our list of phases has no other structure of this formula, so none was compared.", "r²SCAN binds trivalent Yb too weakly, by about 0.6 eV for each Yb atom beyond its usual error, and divalent YbCl₂ by 0.4, in our tests against measurement. It also puts Yb's filled 4f levels too high, which narrows the gap of a compound of divalent Yb or closes it.", "r²SCAN can give a metal moments that are too large, or that the real one lacks, and can choose the wrong order."], "caution": "Some of these results are doubtful; see the notes after them.", "structure": {"cell": {"a": 11.637, "b": 11.819, "c": 3.833}, "sites": [["Yb", "4g", 0.1487, 0, 0], ["Yb", "4i", 0, 0.3094, 0], ["Ni", "2c", 0.5, 0, 0.5], ["Ni", "4e", 0.25, 0.25, 0], ["Ni", "4g", 0.3775, 0, 0], ["Ni", "8q", 0.1074, 0.1778, 0.5], ["Ni", "8q", 0.1813, 0.3922, 0.5], ["C", "4f", 0.25, 0.25, 0.5], ["C", "4j", 0, 0.0572, 0.5]], "relaxed_in": "r²SCAN", "before_relaxation": {"source": "a calculated one from the Materials Project", "space_group": "Cmmm", "cell": {"a": 11.642, "b": 11.762, "c": 3.846}, "sites": [["Yb", "4g", 0.1501, 0, 0], ["Yb", "4i", 0, 0.3088, 0], ["Ni", "2c", 0.5, 0, 0.5], ["Ni", "4e", 0.25, 0.25, 0], ["Ni", "4g", 0.3782, 0, 0], ["Ni", "8q", 0.1062, 0.178, 0.5], ["Ni", "8q", 0.181, 0.3919, 0.5], ["C", "4f", 0.25, 0.25, 0.5], ["C", "4j", 0, 0.0569, 0.5]]}}, "values": {"formation_energy_eV_per_atom": -0.246, "energy_above_hull_meV_per_atom": 8, "cohesive_energy_eV_per_atom": 4.96, "band_gap_eV": 0.0, "states_at_fermi_level_per_eV_per_atom": 1.24, "unenhanced_sommerfeld_coefficient_mJ_per_K2_per_mol_of_atoms": 2.93, "density_g_per_cm3": 9.47, "volume_Å3_per_atom": 12.55, "magnetic_order": "antiferromagnetic", "kind_of_order_is_decided_in_this_method": false, "net_moment_μB_per_formula_unit": 0.0, "formation_energy_with_spin_orbit_eV_per_atom": -0.263, "band_gap_with_spin_orbit_eV": 0.0, "states_at_fermi_level_with_spin_orbit_per_eV_per_atom": 1.37, "dimensions_of_bonding": 3, "is_polar": false, "nearest_neighbours_Å": {"C–C": 1.35, "Ni–C": 1.86, "Ni–Ni": 2.39, "Yb–Ni": 2.66}, "neighbours": {"Yb1": "11 Ni at 2.66 to 3.18 Å, 4 C at 2.67 Å and 1 Yb at 3.46 Å", "Yb2": "14 Ni at 2.67 to 3.01 Å", "Ni1": "8 Ni (4 at 2.39 and 4 at 2.46 Å) and 4 Yb at 2.96 Å [distorted icosahedron]", "Ni2": "2 C at 1.92 Å (180° apart), 8 Ni at 2.67 Å and 4 Yb (2 at 2.99 and 2 at 3.18 Å)", "Ni3": "7 Ni (2 at 2.39, 4 at 2.40 and 1 at 2.85 Å) and 3 Yb (1 at 2.66 and 2 at 2.67 Å)", "Ni4": "2 C at 1.87 and 1.90 Å (158° apart), 5 Ni at 2.50 to 2.68 Å and 4 Yb (2 at 2.77 and 2 at 2.88 Å)", "Ni5": "1 C at 1.86 Å, 8 Ni at 2.40 to 2.68 Å and 4 Yb (2 at 3.01 and 2 at 3.03 Å)", "C1": "6 Ni (2 at 1.86, 2 at 1.87 and 2 at 1.92 Å) [CNi₆ octahedron]", "C2": "1 C at 1.35 Å, 2 Ni at 1.90 Å and 4 Yb at 2.67 Å"}, "lowest_mixture_of_other_formulas": [{"formula": "YbNi5", "space_group": "P6/mmm", "share_of_atoms": 0.571, "formation_energy_eV_per_atom": -0.203}, {"formula": "YbNiC2", "space_group": "Amm2", "share_of_atoms": 0.381, "formation_energy_eV_per_atom": -0.362, "structure_is_from": "the Materials Project"}, {"formula": "Ni", "share_of_atoms": 0.048}], "energy_above_that_mixture_meV_per_atom": 8}, "notes_on_the_results": {"notes": ["One compound that might be among its lowest competing phases, Yb₁₁Ni₆₀C₆ (from the Materials Project, space group Im-3m, with 77 atoms in its primitive cell), went uncalculated, so the energy above the hull may be too low.", "Through its 4 C, Yb1 shares a face with 1 Yb, and edges with 4 Yb. That count leaves out Ni.", "The relaxed crystal is itself among the listed phases, one from the Materials Project, and the Materials Project or the COD lists a sample in its space group.", "The magnetic order is undecided, since the lowest states are too close to rank with confidence."]}, "run_times": {"relaxation_and_ground_state": ["The learned potential PET-OMat, first guess at the structure, which DFT may not use (21 atoms): 8 s on 4 vCPUs (Intel Xeon).", "Our DFT code, r²SCAN single point, with its SCF unconverged (21 atoms, 40 k-points, spin-polarised): 5.0 min on 4 vCPUs (AMD EPYC).", "Our DFT code, r²SCAN single point, with its SCF unconverged, 7 runs (spin-polarised): from 4.7 min (42 atoms, 84 k-points, light settings) to 9.2 min (21 atoms, 324 k-points) on 16 vCPUs, summing to 45 min.", "Our DFT code, r²SCAN single point, 21 runs (spin-polarised): from 91 s (21 atoms, 135 k-points, light settings) to 3.1 h (42 atoms, 72 k-points, light settings) on 16 vCPUs, summing to 5.7 h.", "Our DFT code, r²SCAN single point, 7 runs (spin-polarised): from 6.8 min (21 atoms, 324 k-points) to 25 min (42 atoms, 162 k-points) on 32 vCPUs (AMD EPYC), summing to 88 min.", "Our DFT code, r²SCAN relaxation (21 atoms, 160 k-points, spin-polarised, 8 steps): 46 min on 16 vCPUs (AMD EPYC).", "Our DFT code, r²SCAN relaxation (42 atoms, 162 k-points, spin-polarised, 5 steps): 1.8 h on 32 vCPUs (AMD EPYC).", "Our DFT code, r²SCAN single point (21 atoms, 135 k-points, light settings): 23 s on 4 vCPUs (AMD EPYC).", "Our DFT code, r²SCAN single point, 52 runs (spin-polarised): from 17 s to 5.6 min (both of those: 21 atoms, 135 k-points, light settings) on 16 vCPUs, summing to 67 min.", "Our DFT code, r²SCAN relaxation (42 atoms, 162 k-points, spin-polarised, 5 steps): 7.5 min on 16 vCPUs (Intel Xeon).", "Our DFT code, r²SCAN relaxation, with its SCF unconverged (42 atoms, 162 k-points, spin-polarised): 17 min on 16 vCPUs (Intel Xeon).", "Our DFT code, r²SCAN single point with band energies (42 atoms, 162 k-points, bands at 87 k-points, spin-polarised): 2.8 min on 16 vCPUs (AMD EPYC).", "Our DFT code, r²SCAN single point with density of states (42 atoms, 48 k-points, 384-point k-mesh for the density of states, spin-polarised): 97 s on 16 vCPUs (AMD EPYC).", "Our DFT code, r²SCAN+SOC single point with density of states (42 atoms, 48 k-points, 384-point k-mesh for the density of states): 7.4 min on 16 vCPUs (AMD EPYC).", "Together these used 249 vCPU-hours."]}}